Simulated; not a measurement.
{"formula": "MgFeB14", "space_group": "Imma", "property": "orbital make-up of the electronic states", "method": {"name": "r²SCAN, with Löwdin's projections of the states", "program": "our DFT code", "known_error": "In our tests on 61 crystals, our DFT code and VASP agreed within 0.05 eV on a centre and 1 point on a share nine times in ten, but another choice of orbitals often changes a share by 10 to 60% of itself, and typically moves a centre by 0.1 eV, or by 0.3 for an early metal's d and 0.7 for a metal's p."}, "notes": ["Our DFT code projects the states on free atoms' orbitals, made orthogonal by Löwdin's method, and our own script averages over energy, so counts and shares are approximate.", "A shell's centre is the mean energy of the middle 80% of its filled states, over all its element's atoms, and its marks are the means around their 10% and 90% points. Its count includes its share of the bonds, so a formally empty shell has one too.", "Energies are from the valence-band top, and states are counted down to −12 eV, or −17 for B 2p. A shell may have gaps between its marks, so its centre is a mean and needn't be a level. Weight in a distant band can pull a mark far out, and the centre too.", "The shares of the highest filled and the lowest empty state are means over any states that are degenerate with them. Those within 0.3 eV can differ, since a flatter band nearby can outweigh that state.", "The rest of the states lies in shells that aren't named, such as most elements' outer s, or in no orbital, as between the atoms. Most metals' empty p shells aren't projected on, so their neighbours' counts and shares take in part of that weight.", "The remaining notes are on the crystal's structure and ground state.", "r²SCAN puts the magnetic metals Cr, Fe and Co too low in energy beside many of their compounds, so one that has been made can seem unstable, most of all where that element is among its competing phases.", "A non-collinear magnetic order, of which none was calculated, may be lower.", "In an intermetallic compound, boride, carbide or silicide of a transition metal, the gap in r²SCAN can be too wide as well as too narrow.", "r²SCAN can choose the wrong magnetic order, or give one to a crystal that really has none."], "values": {"filled_shells": {"Fe 3d": {"electrons_per_atom": 6.6, "centre_eV": -2.8, "lower_mark_eV": -6.2, "upper_mark_eV": -0.3}, "B 2p": {"electrons_per_atom": 2.5, "centre_eV": -5.81, "lower_mark_eV": -11.9, "upper_mark_eV": -2.0}}, "shares_within_0.3_eV_of_the_valence_band_top_percent": {"Fe 3d": 74, "B 2p": 20, "the rest": 6}, "shares_within_0.3_eV_of_the_conduction_band_bottom_percent": {"B 2p": 49, "Fe 3d": 36, "the rest": 15}, "shares_of_the_highest_filled_state_percent": {"Fe 3d": 77, "B 2p": 17, "the rest": 6}, "shares_of_the_lowest_empty_state_percent": {"B 2p": 44, "Fe 3d": 39, "the rest": 16}}, "structure": {"cell": {"a": 5.897, "b": 10.314, "c": 8.129}, "sites": [["Mg", "4e", 0, 0.25, 0.6406], ["Fe", "4c", 0.25, 0.25, 0.25], ["B", "8h", 0, 0.0871, 0.172], ["B", "8h", 0, 0.1448, 0.3804], ["B", "8h", 0, 0.1668, 0.9688], ["B", "16j", 0.1575, 0.0623, 0.8363], ["B", "16j", 0.2466, 0.0804, 0.0446]], "relaxed_in": "r²SCAN", "starting_structure": "a calculated one from the Alexandria database"}, "ground_state": {"method": "r²SCAN", "program": "our DFT code", "energy_above_hull_meV_per_atom": 40, "magnetic_order": "antiferromagnetic"}, "run_times": {"this_property": ["Our DFT code, r²SCAN single point with density of states (64 atoms, 60 k-points, 420-point k-mesh for the density of states, spin-polarised): 9.2 min on 16 vCPUs (Intel Xeon)."]}}